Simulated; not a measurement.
{"material": "amorphous Nb₂O₅", "defect": "C in place of O", "method": "These results are calculated by density functional theory, in the hybrid HSE06 unless a key names another functional. The film is modelled by 6 periodic cells, with no surface, which were chosen from 8 for a low energy and a wide gap. First the learned potential PET-MAD-S 1.6 quenched them from the melt at about 60 K/ps, with springs to keep hot anions from pairing. r²SCAN then aged each by keeping whichever of over 100 local disturbances lowered it, and r²SCAN+rVV10 relaxed it to zero stress. Plain r²SCAN then relaxed its atoms once more. Each site is a random O atom of a cell. The film only relaxes about the defect, and isn't melted or annealed with it, so an impurity that was there during growth may be bonded otherwise. Our plane-wave PAW DFT code relaxed each charge at fixed volume and spin, first in r²SCAN (500 eV) from distorted starts and from the neighbouring charges' structures, and then in HSE06 (450 eV) from the best of those, at Γ. Spin–orbit coupling and zero-point motion are left out. Charged cells have Kumagai and Oba's correction, and vertical levels that of Gake et al., both in our own code, with the film's dielectric constants from perturbation theory in r²SCAN, at Γ in one to three of its cells.", "known_error": "In our tests, mostly on vacancies, H and main-group guests in oxides and nitrides, a site's thermodynamic level in HSE06 moved by 0.05 eV in VASP at the same structures (root mean square), by 0.2 in a cell four times as large, and by 0.2 with 60% more starts, which moved a mean of six sites by 0.1. Most hardly moved, and a few by 1 eV or more. Those starts moved HSE06's vertical levels by 0.4 eV, and formation energies in both HSE06 and r²SCAN by 0.2, apart from two sites in Si₃N₄. Where we compared them, HSE06's gaps of such cells lay from about 1.5 eV under measured ones (SiO₂ and AlN) to about 1 over (Nb₂O₅), so whether a level near an edge is in a real film's gap isn't settled.", "check_against_measurements": "In HSE06, eleven vertical levels in amorphous oxides were 0.9 eV from measured absorption, photoemission and detrapping energies (root mean square), which misses our bar of 0.6, though an absorption also has the attraction that these leave out. The error in a change was 1.2 eV, against 2.1 for predicting none. HSE06's thermodynamic levels in two silicate glasses failed against redox potentials in melts: under 80% of pairs were in order, and changes were worse than predicting none. A melt compensates each charge and these cells don't, and the errors follow the defect's charge, by about 1 eV for each unit.", "warnings": ["Some of these results are doubtful; see the notes after them."], "definitions": "A level is the Fermi level at which two relaxed charges are equal in energy, whatever barrier lies between them. A vertical level keeps the atoms of its first charge, and has no attraction between electron and hole. Each method's edges are its own highest filled and lowest empty levels of the same cell with nothing added. They can be tail states, and they and the film's own traps can lie on the miscoordinated atoms that a fast quench leaves. U is the level at which a charge gains an electron less that at which it loses one. It is given only at sites where every carrier is on or beside the defect, so its mean needn't be the difference of the mean levels. A carrier counts as spread if under about half of it lies in a sphere of 15 atoms' volume. So small a cell can't hold a shallow, hydrogen-like state. A state with no unpaired electron is spin-restricted. Each method has its own state of each charge, which is the lowest that it found, except that one with a spread carrier has to be 0.7 eV lower to count, and one with a carrier trapped elsewhere 0.5 eV. Charges that weren't tried can be lower, as the film itself can trap further carriers. A bond is any contact within 0.45 Å of the covalent radii's sum that no third atom bridges at over 80°. Formation energies have the Fermi level at the method's own valence edge, and exchange atoms with graphite and O₂ molecules. They leave out what the glass itself gained, where undoing the defect shows a gain. An atom's spin or share is that in its Voronoi cell.", "charges_tried": ["+2", "+1", "0", "−1", "−2"], "site": "3 of 6", "place_angstrom": [8.24, 7.96, 7.9], "bonds_of_the_O_that_was_there_in_r2scan": "Nb at 1.88, Nb at 1.98 Å", "the_host_cells_atoms_by_number_of_bonds_in_r2scan": {"Nb": {"5": 15, "6": 15}, "O": {"1": 1, "2": 58, "3": 16}}, "structure_before_relaxing_made_from_the_r2scan_host": {"lattice_angstrom": [[11.75, 0.633, -0.668], [0.645, 11.845, -0.125], [-0.666, -0.126, 11.288]], "positions_angstrom": {"Nb1": [1.03, 0.92, 2.02], "Nb2": [6.25, 6.37, 5.54], "Nb3": [9.47, 6.59, 7.51], "Nb4": [0.09, 5.66, 10.86], "Nb5": [8.67, 11.7, 2.58], "Nb6": [3.38, 1.25, 7.48], "Nb7": [7.67, 9.99, 5.07], "Nb8": [6.0, 10.78, 8.37], "Nb9": [1.45, 8.86, 9.73], "Nb10": [4.15, 7.57, 7.63], "Nb11": [0.58, 3.43, 3.97], "Nb12": [4.41, 10.89, 3.3], "Nb13": [10.33, 3.9, 0.17], "Nb14": [7.87, 1.0, 9.8], "Nb15": [3.02, 8.23, 1.45], "Nb16": [5.35, 5.57, 0.38], "Nb17": [8.55, 8.78, 1.17], "Nb18": [7.04, 7.08, 9.2], "Nb19": [11.42, 10.81, 0.43], "Nb20": [7.35, 1.25, 6.17], "Nb21": [3.65, 2.7, 1.83], "Nb22": [4.13, 3.24, 5.2], "Nb23": [2.99, 4.23, 8.83], "Nb24": [11.64, 7.61, 2.38], "Nb25": [9.48, 4.25, 5.51], "Nb26": [8.15, 5.89, 2.36], "Nb27": [5.71, 0.15, 0.56], "Nb28": [2.42, 10.56, 6.39], "Nb29": [11.21, 9.23, 5.81], "Nb30": [0.96, 0.78, 9.57], "O31": [3.59, 1.39, 5.61], "O32": [8.13, 5.75, 6.13], "O33": [9.82, 11.8, 10.52], "O34": [11.18, 2.21, 0.68], "O35": [1.4, 8.02, 2.43], "O36": [2.39, 2.18, 9.06], "O37": [2.99, 0.69, 2.69], "O38": [10.12, 4.75, 7.2], "O39": [0.55, 10.19, 6.32], "O40": [8.37, 9.8, 3.23], "O41": [4.38, 6.92, 1.26], "O42": [5.96, 10.76, 4.26], "O43": [0.61, 1.54, 3.81], "O44": [8.98, 5.08, 0.81], "O45": [5.41, 10.92, 1.61], "O46": [3.13, 9.54, 0.25], "O47": [1.53, 0.48, 7.44], "O48": [7.92, 1.45, 7.94], "O49": [4.5, 1.59, 0.55], "O50": [10.93, 4.51, 10.37], "O51": [11.27, 4.06, 4.86], "O52": [7.1, 8.36, 5.47], "O53": [9.52, 9.92, 5.86], "O54": [7.16, 11.25, 6.5], "O55": [5.01, 0.95, 8.31], "O56": [6.58, 4.9, 1.52], "O57": [6.75, 6.25, 3.79], "O58": [10.7, 7.01, 9.0], "O59": [3.63, 3.28, 7.21], "O60": [3.09, 8.11, 9.21], "O61": [2.89, 8.8, 6.75], "O62": [5.62, 6.55, 10.44], "O63": [-0.64, 1.27, 9.3], "O64": [8.01, 10.63, 0.9], "O65": [1.81, 2.95, 2.11], "O66": [11.47, 8.71, 4.04], "O67": [10.56, 7.38, 6.26], "O68": [1.22, 10.91, 1.94], "O69": [9.6, 7.29, 2.31], "O70": [5.97, 2.27, 5.8], "O71": [6.38, 1.14, 10.79], "O72": [8.73, 2.6, 5.62], "O73": [1.8, 1.0, 0.18], "O74": [5.57, 8.88, 8.31], "O75": [5.22, 10.97, 10.11], "O76": [4.25, 11.04, 7.22], "O77": [11.06, 4.28, 2.01], "O78": [1.36, 7.1, 11.11], "O79": [8.55, 2.7, 10.36], "O80": [10.53, 9.32, 1.21], "O81": [6.77, 1.03, 2.1], "O82": [4.68, 2.9, 3.36], "O83": [1.67, 10.66, 9.24], "O84": [4.66, 7.4, 5.75], "O85": [0.39, 8.4, 8.26], "O86": [2.94, 10.87, 4.67], "O87": [5.23, 4.76, 5.5], "O88": [3.89, 9.15, 2.89], "O89": [11.77, 6.78, 0.6], "O90": [7.25, 7.58, 1.66], "O91": [7.82, 8.21, 10.68], "O92": [10.33, 11.96, 1.94], "O93": [0.59, 5.56, 3.88], "O94": [3.26, 5.87, 7.88], "O95": [4.34, 4.32, 10.01], "O96": [5.9, 6.48, 7.7], "O97": [8.22, 5.74, 9.12], "O98": [8.58, 12.06, 4.48], "O99": [3.9, 4.32, 1.0], "O100": [2.45, 3.8, 4.68], "O101": [8.96, 4.92, 3.73], "O102": [1.45, 4.71, 9.76], "O103": [7.69, 11.03, 9.02], "O104": [-0.15, 9.23, 11.01], "C105": [8.24, 7.96, 7.9]}}, "gap_in_hse06_ev": 4.45, "gap_in_r2scan_ev": 3.34, "levels": [{"charges": "+2/+1", "above_valence_edge_in_hse06_ev": 3.97, "below_conduction_edge_in_hse06_ev": 0.47, "above_valence_edge_in_r2scan_ev": 2.93}, {"charges": "+1/0", "above_valence_edge_in_hse06_ev": 3.04, "below_conduction_edge_in_hse06_ev": 1.4, "above_valence_edge_in_r2scan_ev": 2.32}, {"charges": "0/−1", "above_valence_edge_in_hse06_ev": 3.95, "below_conduction_edge_in_hse06_ev": 0.5, "above_valence_edge_in_r2scan_ev": 3.29, "notes_on_hse06": ["Here the spin changes on the atoms beside the C, and hardly on the C itself."]}, {"charges": "−1/−2", "above_valence_edge_in_hse06_ev": 3.55, "below_conduction_edge_in_hse06_ev": 0.9, "above_valence_edge_in_r2scan_ev": 2.62, "notes_on_hse06": ["Here the spin changes on the atoms beside the C, and hardly on the C itself."]}, {"charges": "+2/0", "above_valence_edge_in_hse06_ev": 3.51, "below_conduction_edge_in_hse06_ev": 0.94, "above_valence_edge_in_r2scan_ev": 2.63}, {"charges": "0/−2", "above_valence_edge_in_hse06_ev": 3.75, "below_conduction_edge_in_hse06_ev": 0.7, "above_valence_edge_in_r2scan_ev": 2.96}], "vertical_levels": [{"from_charge": "+1", "to_charge": "+2", "above_valence_edge_in_hse06_ev": 2.38, "below_conduction_edge_in_hse06_ev": 2.07}, {"from_charge": "+1", "to_charge": "0", "above_valence_edge_in_hse06_ev": 4.24, "below_conduction_edge_in_hse06_ev": 0.21}, {"from_charge": "0", "to_charge": "+1", "above_valence_edge_in_hse06_ev": 1.78, "below_conduction_edge_in_hse06_ev": 2.67}, {"from_charge": "−1", "to_charge": "0", "above_valence_edge_in_hse06_ev": 2.66, "below_conduction_edge_in_hse06_ev": 1.78}, {"from_charge": "−2", "to_charge": "−1", "above_valence_edge_in_hse06_ev": 1.71, "below_conduction_edge_in_hse06_ev": 2.74}], "u_by_charge_in_hse06_ev": {"+1": -0.93, "0": 0.91, "−1": -0.4}, "states_in_hse06": [{"charge": "+2", "unpaired_electrons": 0, "carriers": "on or beside the defect", "lowest_of_the_charges_tried_at_fermi_levels": "below 3.51 eV", "formation_energy_in_r2scan_ev": 1.31, "correction_included_in_hse06_ev": 0.11, "bonds_of_the_added_C": "O at 1.36, O at 1.44, Nb at 2.12, Nb at 2.14 Å", "new_bonds_between_anions": ["O96–C105 at 1.37 Å", "O97–C105 at 1.44 Å"], "other_minima": [{"uncorrected_energy_over_this_in_hse06_ev": 0.17, "unpaired_electrons": 0}, {"uncorrected_energy_over_this_in_hse06_ev": 1.19, "unpaired_electrons": 2}], "unpaired_electrons_tried_in_either_method": [0, 2], "starts": {"HSE06": 4, "r²SCAN": 19}, "largest_force_ev_per_angstrom": 0.031, "relaxed_positions_of_atoms_that_moved_over_0.15_angstrom": {"Nb3": [9.4, 6.36, 7.52], "Nb10": [4.25, 7.69, 7.74], "Nb16": [5.26, 5.38, 0.51], "Nb17": [8.69, 8.85, 1.29], "Nb18": [7.41, 6.6, 10.45], "Nb21": [3.67, 2.53, 2.01], "O32": [8.19, 5.61, 5.96], "O42": [5.93, 10.61, 4.27], "O44": [9.01, 5.4, 0.38], "O51": [11.24, 4.08, 4.71], "O52": [7.25, 8.38, 5.61], "O57": [6.97, 6.56, 3.7], "O58": [10.43, 6.95, 9.08], "O62": [5.61, 6.27, 10.42], "O66": [11.52, 8.53, 4.15], "O67": [10.27, 7.51, 6.4], "O80": [10.63, 9.34, 1.35], "O82": [4.73, 2.67, 3.49], "O84": [4.77, 7.34, 5.85], "O87": [5.32, 4.8, 5.26], "O90": [7.43, 7.49, 1.21], "O91": [8.32, 8.25, 10.77], "O94": [3.54, 5.87, 8.06], "O95": [4.15, 4.18, 10.2], "O96": [6.3, 6.47, 7.59], "O97": [7.98, 5.43, 8.92], "O99": [3.99, 4.25, 1.34], "O101": [8.86, 4.67, 3.58], "O102": [1.39, 4.83, 9.65], "C105": [7.45, 6.62, 8.31]}}, {"charge": "+1", "unpaired_electrons": 1, "carriers": "on or beside the defect", "formation_energy_in_r2scan_ev": 4.24, "correction_included_in_hse06_ev": 0.04, "bonds_of_the_added_C": "O at 1.29, Nb at 2.11, Nb at 2.16 Å", "new_bonds_between_anions": ["O96–C105 at 1.29 Å"], "atoms_with_most_spin": [{"atom": "C105", "spin": 0.46}, {"atom": "Nb18", "spin": 0.11, "from_the_added_atom_angstrom": 2.2, "bonds": "O at 1.86, O at 1.90, O at 1.95, O at 2.07, C at 2.16, O at 2.45 Å"}, {"atom": "O96", "spin": 0.1, "from_the_added_atom_angstrom": 1.3, "bonds": "C at 1.29, Nb at 2.10, Nb at 2.42 Å"}], "other_minima": [{"uncorrected_energy_over_this_in_hse06_ev": 0.25, "unpaired_electrons": 1}], "unpaired_electrons_tried_in_either_method": [1, 3], "starts": {"HSE06": 3, "r²SCAN": 18}, "largest_force_ev_per_angstrom": 0.021, "relaxed_positions_of_atoms_that_moved_over_0.15_angstrom": {"Nb1": [0.96, 0.97, 1.85], "Nb3": [9.41, 6.22, 7.73], "Nb10": [4.22, 7.73, 7.72], "Nb11": [0.53, 3.42, 3.79], "Nb13": [10.38, 4.1, -0.06], "Nb16": [5.3, 5.39, 0.52], "Nb17": [8.67, 8.83, 1.33], "Nb18": [7.62, 6.48, 10.45], "Nb21": [3.65, 2.56, 1.97], "Nb29": [11.11, 9.07, 5.89], "O32": [8.16, 5.54, 6.06], "O34": [11.22, 2.34, 0.47], "O38": [10.17, 4.58, 7.15], "O39": [0.58, 9.99, 6.31], "O41": [4.48, 6.94, 1.13], "O43": [0.47, 1.56, 3.66], "O44": [8.88, 5.29, 0.65], "O50": [11.31, 4.45, 10.44], "O51": [11.22, 4.12, 4.68], "O52": [7.21, 8.4, 5.61], "O56": [6.6, 4.89, 1.68], "O57": [6.93, 6.58, 3.74], "O62": [5.81, 6.07, 10.47], "O66": [11.47, 8.42, 4.21], "O67": [10.13, 7.48, 6.55], "O74": [5.53, 9.02, 8.19], "O77": [10.98, 4.35, 1.83], "O80": [10.61, 9.36, 1.4], "O82": [4.72, 2.71, 3.45], "O84": [4.78, 7.33, 5.87], "O87": [5.31, 4.8, 5.3], "O90": [7.41, 7.49, 1.27], "O91": [8.36, 8.2, 10.81], "O93": [0.7, 5.5, 3.71], "O94": [3.65, 5.88, 8.07], "O95": [4.21, 4.14, 10.2], "O96": [6.36, 6.6, 7.61], "O97": [8.98, 5.33, 9.66], "O99": [3.93, 4.28, 1.27], "O101": [8.85, 4.69, 3.64], "O102": [1.49, 4.86, 9.6], "C105": [7.43, 6.68, 8.31]}}, {"charge": "0", "unpaired_electrons": 0, "carriers": "on or beside the defect", "lowest_of_the_charges_tried_at_fermi_levels": "above 3.51 eV and below 3.75 eV", "formation_energy_in_r2scan_ev": 6.57, "bonds_of_the_added_C": "O at 1.35, Nb at 2.15, Nb at 2.16, Nb at 2.21 Å", "new_bonds_between_anions": ["O52–C105 at 1.35 Å"], "other_minima": [{"uncorrected_energy_over_this_in_hse06_ev": 0.34, "unpaired_electrons": 0}], "unpaired_electrons_tried_in_either_method": [0, 2], "starts": {"HSE06": 3, "r²SCAN": 25}, "largest_force_ev_per_angstrom": 0.036, "relaxed_positions_of_atoms_that_moved_over_0.15_angstrom": {"Nb1": [1.08, 0.92, 1.86], "Nb2": [6.46, 6.47, 5.85], "Nb3": [9.37, 6.36, 7.42], "Nb4": [-0.07, 5.69, 10.81], "Nb7": [7.65, 10.19, 5.13], "Nb8": [5.8, 10.76, 8.68], "Nb10": [4.0, 7.4, 7.72], "Nb11": [0.72, 3.35, 3.83], "Nb18": [6.89, 7.21, 9.06], "Nb20": [7.49, 1.33, 6.26], "Nb21": [3.7, 2.83, 2.25], "Nb22": [4.39, 3.29, 5.27], "Nb23": [2.84, 4.18, 8.88], "Nb25": [9.65, 4.09, 5.41], "Nb26": [8.15, 5.96, 2.51], "Nb27": [5.71, 0.34, 0.77], "Nb28": [2.4, 10.48, 6.53], "O31": [3.87, 1.35, 5.68], "O32": [8.16, 5.21, 6.2], "O33": [9.65, 11.78, 10.64], "O38": [10.42, 4.78, 6.98], "O42": [5.88, 10.48, 4.46], "O45": [5.6, 11.09, 1.91], "O49": [4.49, 1.71, 0.9], "O50": [10.72, 4.58, 10.33], "O51": [11.45, 4.03, 4.72], "O52": [7.42, 8.56, 6.13], "O53": [9.59, 10.09, 5.87], "O54": [7.25, 11.44, 6.51], "O56": [6.58, 5.1, 1.71], "O57": [7.12, 6.54, 4.1], "O65": [1.82, 2.87, 1.94], "O67": [10.34, 7.46, 6.26], "O70": [6.18, 2.47, 6.04], "O71": [6.24, 1.21, 10.78], "O72": [9.02, 2.38, 5.59], "O73": [1.83, 0.81, 0.06], "O74": [5.57, 8.8, 8.51], "O75": [5.12, 11.0, 10.37], "O76": [4.23, 10.99, 7.41], "O81": [7.01, 1.09, 2.05], "O82": [5.06, 2.73, 3.58], "O83": [1.69, 10.59, 9.01], "O84": [4.9, 7.48, 5.95], "O86": [3.0, 10.83, 4.84], "O88": [3.78, 9.28, 2.77], "O92": [10.43, 11.84, 2.08], "O93": [0.72, 5.56, 3.78], "O94": [3.0, 5.8, 7.81], "O95": [4.1, 4.42, 10.15], "O96": [5.59, 6.21, 7.97], "O97": [8.2, 5.95, 8.98], "O98": [8.43, 12.06, 4.47], "O99": [4.04, 4.36, 1.4], "O100": [2.77, 3.57, 4.22], "O103": [7.54, 11.05, 9.05], "O104": [-0.19, 9.35, 10.91], "C105": [7.73, 7.72, 7.14]}}, {"charge": "−1", "unpaired_electrons": 1, "carriers": "on or beside the defect", "formation_energy_in_r2scan_ev": 9.86, "correction_included_in_hse06_ev": 0.02, "bonds_of_the_added_C": "O at 1.32, Nb at 1.91, Nb at 2.15 Å", "new_bonds_between_anions": ["O96–C105 at 1.32 Å"], "atoms_with_most_spin": [{"atom": "Nb3", "spin": 0.55, "from_the_added_atom_angstrom": 2.2, "bonds": "O at 1.96, O at 1.99, O at 2.06, O at 2.14, C at 2.15, O at 2.16 Å"}, {"atom": "Nb18", "spin": 0.17, "from_the_added_atom_angstrom": 1.9, "bonds": "C at 1.91, O at 1.91, O at 1.95, O at 1.97, O at 2.31 Å"}], "other_minima": [{"uncorrected_energy_over_this_in_hse06_ev": 0.77, "unpaired_electrons": 1}], "unpaired_electrons_tried_in_either_method": [1], "starts": {"HSE06": 2, "r²SCAN": 20}, "largest_force_ev_per_angstrom": 0.038, "relaxed_positions_of_atoms_that_moved_over_0.15_angstrom": {"Nb3": [9.28, 6.21, 7.75], "Nb10": [4.26, 7.73, 7.61], "Nb11": [0.54, 3.42, 3.81], "Nb13": [10.4, 4.07, -0.05], "Nb16": [5.38, 5.43, 0.46], "Nb17": [8.65, 8.8, 1.31], "Nb18": [7.78, 6.42, 10.11], "Nb21": [3.69, 2.58, 1.94], "Nb29": [11.07, 9.0, 5.92], "O32": [8.09, 5.53, 6.07], "O34": [11.26, 2.32, 0.47], "O38": [10.16, 4.55, 7.11], "O39": [0.56, 10.0, 6.31], "O41": [4.48, 6.93, 1.09], "O43": [0.5, 1.55, 3.68], "O44": [8.95, 5.25, 0.67], "O50": [11.36, 4.48, 10.51], "O51": [11.23, 4.11, 4.68], "O56": [6.61, 4.87, 1.69], "O57": [6.91, 6.48, 3.76], "O62": [5.92, 6.01, 10.52], "O66": [11.48, 8.43, 4.2], "O67": [10.17, 7.46, 6.52], "O74": [5.5, 9.07, 8.12], "O77": [11.02, 4.32, 1.83], "O80": [10.64, 9.41, 1.44], "O82": [4.71, 2.7, 3.47], "O87": [5.24, 4.8, 5.32], "O89": [11.67, 6.9, 0.53], "O90": [7.33, 7.6, 1.52], "O91": [8.36, 8.14, 10.88], "O93": [0.68, 5.51, 3.71], "O94": [3.6, 5.9, 8.01], "O95": [4.15, 4.19, 10.17], "O96": [6.24, 6.69, 7.49], "O97": [9.09, 5.14, 9.58], "O99": [3.99, 4.25, 1.26], "O101": [8.91, 4.8, 3.64], "O102": [1.41, 4.9, 9.5], "C105": [7.28, 6.78, 8.31]}}, {"charge": "−2", "unpaired_electrons": 0, "lowest_of_the_charges_tried_at_fermi_levels": "above 3.75 eV", "formation_energy_in_r2scan_ev": 12.48, "correction_included_in_hse06_ev": 0.13, "bonds_of_the_added_C": "Nb at 1.88, Nb at 1.90 Å", "unpaired_electrons_tried_in_either_method": [0, 2], "starts": {"HSE06": 2, "r²SCAN": 11}, "largest_force_ev_per_angstrom": 0.016, "relaxed_positions_of_atoms_that_moved_over_0.15_angstrom": {"Nb3": [9.31, 6.64, 7.61], "Nb18": [7.12, 7.31, 9.12], "Nb29": [11.15, 9.04, 5.81], "O39": [0.61, 10.07, 6.26], "C105": [8.3, 8.19, 7.91]}}], "notes_on_the_results": {"warnings": ["A later check found that this learned potential's quench tends to leave Nb₂O₅ too open. We haven't tested how that affects the defects."]}}